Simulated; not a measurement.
{"formula": "BaV2O5", "space_group": "Pmmn", "property": "altermagnetism and spin splitting", "method": {"name": "r²SCAN+U (U = 1 eV on V)", "program": "dft", "known_error": "Its classing of a given order agreed with a second analysis for all 137 antiferromagnets in our tests, and r²SCAN overstated the largest splitting by 40% in the one metal that we set against photoemission (Yang et al., arXiv:2405.12575)."}, "notes": ["These values belong to the calculated collinear order, which may well not be the real one, and another order would have others.", "A mean splitting is over a k-mesh with points where symmetry allows no splitting, which in our tests made it typically 5% too low, and can hide most of a small one.", "The remaining notes are on the crystal's structure and ground state.", "r²SCAN+U can choose the wrong magnetic order, or give one to a crystal that really has none.", "A U can give moments to a compound with one d electron that really has none, as it does the metal SrVO₃, and VO₂, whose ions really pair."], "caution": "Some of these results are doubtful; see the notes after them.", "values": {"is_altermagnet": true, "largest_spin_moment_within_a_sphere_μB": 0.71, "wave_type": "d", "mean_splitting_in_the_top_1_eV_of_filled_states_eV": 0.002, "mean_splitting_in_the_bottom_1_eV_of_empty_states_eV": 0.006, "largest_splitting_in_those_filled_states_eV": 0.008, "is_clearly_below_other_sorts_of_order": false, "best_other_order_less_best_altermagnet_meV_per_magnetic_atom": 0.1}, "structure": {"origin_choice": 2, "cell": {"a": 3.852, "b": 10.876, "c": 5.546}, "sites": [["Ba", "2a", 0.25, 0.25, 0.112], ["V", "4e", 0.25, 0.5947, 0.4026], ["O", "2b", 0.25, 0.75, 0.5597], ["O", "4e", 0.25, 0.0739, 0.506], ["O", "4e", 0.25, 0.6086, 0.1066]], "relaxed_in": "r²SCAN+U (U = 1 eV on V)", "starting_structure": "a guess, made by putting other elements into another crystal's structure, and relaxing or resizing it with learned potentials"}, "ground_state": {"method": "r²SCAN+U", "program": "dft", "energy_above_hull_meV_per_atom": 37, "magnetic_order": "antiferromagnetic"}, "notes_on_the_results": {"notes": ["In the calculated order, spins are parallel out to 3.02 Å, and opposed in all of the V–V pairs at 3.38 Å and in none at 3.85 Å. The real crystal's pattern can be another.", "It is an altermagnet, of d-wave type. No translation or inversion takes one spin's atoms to the other's, but a twofold rotation does. So the two spins' bands are split, with a sign that changes across two surfaces through Γ. Of the orders that were searched, the best that isn't an altermagnet lies within 0.5 meV per V of it, which is too close to rank. That compares the best order of each sort on the structure and k-points of the search's rougher runs, and so leaves out what each gains by relaxing. An order that alternates from cell to cell is no altermagnet. For each of the 7 distinct ways to double the cell, the one that is most like this order was also run, with no atom moved from this order's own relaxed structure. The lowest of those, which alternates across the (001) planes, lies within 0.5 meV per V of it, which is too close to rank. The energy that is given for the best other order counts the lowest of the doubled cells too.", "The splittings leave out spin–orbit coupling, and are between each band and the same band of the other spin at its k-point. The largest splitting found in the top 1 eV of the filled states is 0.008 eV, between −0.39 and −0.39 eV from the valence top, at a point near k = (0.06, 0.17, 0.3). Bands are paired in order of energy, which understates a splitting where they cross. Here k is in the reciprocal axes of the conventional cell."]}, "run_times": {"this_property": ["r²SCAN+U single point, 8 runs (spin-polarised): from 14 s (16 atoms, 96 k-points) to 23 s (32 atoms, 48 k-points) on 16 vCPUs (AMD EPYC), summing to 2.3 min."]}}